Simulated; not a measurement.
{"formula": "Zr5PdIn4", "space_group": "P4/mmm", "property": "relaxed structure and formation energy", "method": {"name": "r²SCAN", "program": "dft", "known_error": "On alloys and other crystals with few anions or none in our tests, it missed measured formation enthalpies by 0.05 eV per atom and volumes by 1.5% on average. Its competing phases and elements may have used any of our builds. Put on one zero, their energies agreed within 0.13 meV per atom in nine of ten, but about one magnetic run in fifty ended in another state."}, "notes": ["A learned potential took the relaxation's first steps, and DFT finished it. No distortion of lower symmetry was looked for, except any that an order of spins or orbitals brings, so the crystal may be unstable against one.", "The hull is built from a list of measured and predicted phases of these elements, in the same method. Most of those were relaxed by a learned potential and then loosely by DFT, which in a few left the potential's cell as it was.", "In our tests the cohesive energies of 22 transition metals missed by 0.4 eV per atom on average, and a compound carries its elements' errors in proportion.", "The states at the Fermi level are averaged over about 0.1 eV.", "A label such as Zr1 counts that element's sites, in the structure's order.", "The formation energy is relative to ω-Zr (lower in r²SCAN than its usual form), fcc Pd (ferromagnetic in r²SCAN, unlike the real metal; the moments lower that metal by about 10 meV per Pd atom) and tetragonal In.", "Our list of phases has no other structure of this formula, so none was compared."], "values": {"formation_energy_eV_per_atom": -0.465, "energy_above_hull_meV_per_atom": 30, "cohesive_energy_eV_per_atom": 4.68, "band_gap_eV": 0.0, "states_at_fermi_level_per_eV_per_atom": 0.6, "unenhanced_sommerfeld_coefficient_mJ_per_K2_per_mol_of_atoms": 1.42, "density_g_per_cm3": 8.01, "volume_Å3_per_atom": 21.19, "magnetic_order": "none", "dimensions_of_bonding": 3, "is_polar": false, "nearest_neighbours_Å": {"Zr–Pd": 2.9, "In–In": 3.14, "Zr–In": 3.14, "Zr–Zr": 3.14}, "neighbours": {"Zr1": "4 Zr at 3.14 Å and 8 In at 3.14 Å [cuboctahedron]", "Zr2": "4 Zr at 3.14 Å and 8 In at 3.14 Å [cuboctahedron]", "Zr3": "4 Pd at 2.90 Å, 4 In at 3.14 Å and 4 Zr at 3.14 Å [cuboctahedron]", "Pd": "8 Zr at 2.90 Å and 4 Pd at 3.14 Å [cuboctahedron]", "In1": "4 In at 3.14 Å and 8 Zr at 3.14 Å [cuboctahedron]", "In2": "8 Zr at 3.14 Å and 4 In at 3.14 Å [cuboctahedron]"}, "lowest_mixture_of_other_formulas": [{"formula": "ZrIn", "space_group": "P4/mmm", "share_of_atoms": 0.55, "formation_energy_eV_per_atom": -0.434, "structure_is_from": "the Materials Project"}, {"formula": "Zr2Pd2In", "space_group": "P4_2/mnm", "share_of_atoms": 0.25, "formation_energy_eV_per_atom": -0.726, "structure_is_from": "the Materials Project"}, {"formula": "Zr5In3", "space_group": "I4/mcm", "share_of_atoms": 0.2, "formation_energy_eV_per_atom": -0.375, "structure_is_by_analogy": true}], "energy_above_that_mixture_meV_per_atom": 30}, "structure": {"cell": {"a": 3.138, "c": 21.52}, "sites": [["Zr", "1a", 0, 0, 0], ["Zr", "2g", 0, 0, 0.2071], ["Zr", "2g", 0, 0, 0.4132], ["Pd", "1d", 0.5, 0.5, 0.5], ["In", "2h", 0.5, 0.5, 0.1035], ["In", "2h", 0.5, 0.5, 0.3102]], "relaxed_in": "r²SCAN", "before_relaxation": {"source": "a calculated one from the Alexandria database", "space_group": "P4/mmm", "cell": {"a": 3.144, "c": 21.669}, "sites": [["Zr", "1a", 0, 0, 0], ["Zr", "2g", 0, 0, 0.2065], ["Zr", "2g", 0, 0, 0.4125], ["Pd", "1d", 0.5, 0.5, 0.5], ["In", "2h", 0.5, 0.5, 0.1033], ["In", "2h", 0.5, 0.5, 0.3096]]}}, "notes_on_the_results": {"notes": ["The relaxed crystal is itself among the listed phases, one from Alexandria.", "No lower state came from starting with parallel or opposed spins."]}, "run_times": {"relaxation_and_ground_state": ["The learned potential PET-MAD, first guess at the structure, which DFT may not use (10 atoms): 11 s on 4 vCPUs (AMD EPYC).", "r²SCAN single point, 13 runs: from 8 s (10 atoms, 162 k-points, light settings) to 70 s (10 atoms, 144 k-points, spin-polarised, light settings) on 4 vCPUs (AMD EPYC), summing to 5.0 min.", "r²SCAN single point (20 atoms, 81 k-points, spin-polarised, light settings): 12 s on 16 vCPUs (AMD EPYC).", "r²SCAN relaxation (10 atoms, 196 k-points, 4 steps): 7 s on 16 vCPUs (AMD EPYC).", "r²SCAN single point with band energies (10 atoms, 200 k-points, bands at 126 k-points): 9 s on 16 vCPUs (AMD EPYC).", "Together these used 28 vCPU-minutes."]}}